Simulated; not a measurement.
{"formula": "La3Ni2Si4", "space_group": "C2/m", "property": "Bader charges", "method": {"name": "r²SCAN, with Bader's analysis of the density", "program": "our DFT code", "known_error": "In our tests on over 100 crystals, our DFT code's and VASP's mean charges of an element differed by 0.01 e in the median, and by about 0.3 e at most, in perchlorates, where our DFT code's match a calculation with all the electrons."}, "notes": ["A Bader charge is not an oxidation state: in a salt it's usually smaller, and in an alloy it also counts how the atoms share the space.", "Our own script averages the atoms' charges, and gives any maximum of the density on a bond between two like atoms of a non-metal or metalloid to those atoms.", "Electrons between the atoms, as in an electride, count as an atom's unless the density has a maximum there."], "values": {"mean_charges_e": {"La": 1.51, "Ni": -0.79, "Si": -0.74}, "mean_basin_volumes_Å3": {"La": 22.1, "Ni": 18.1, "Si": 21.7}}, "structure": {"cell": {"a": 11.33, "b": 4.053, "c": 8.313, "beta": 97.15}, "sites": [["La", "2a", 0, 0, 0], ["La", "4i", 0.3365, 0, 0.3381], ["Ni", "4i", 0.3917, 0, 0.7223], ["Si", "4i", 0.0559, 0, 0.3811], ["Si", "4i", 0.28, 0, 0.9317]], "relaxed_in": "r²SCAN", "starting_structure": "a calculated one from the Alexandria database"}, "ground_state": {"method": "r²SCAN", "program": "our DFT code", "energy_above_hull_meV_per_atom": 18, "magnetic_order": "none"}, "run_times": {"this_property": ["Our DFT code, r²SCAN single point with Bader charges (9 atoms, 480 k-points): 16 s on 16 vCPUs (AMD EPYC)."]}}